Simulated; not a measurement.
{"formula": "HgBeTe2", "space_group": "I-42d", "property": "vacancy", "of": {"defect": "Hg vacancy", "charge": 0}, "method": {"name": "r²SCAN+rVV10 supercell, relaxed in a fixed cell", "program": "dft", "known_error": "In 25 pure metals the vacancy's energy was 0.3 eV from the measured one on average and up to 1.1 eV off, and five vacancies other than O's in compounds with a gap were 0.2 to 1.1 eV too low; no alloy or metallic compound was checked, and of magnetic compounds only two oxides, whose O vacancies were 0.3 and 0.9 eV too high."}, "notes": ["It is in a supercell of 64 atoms that repeats every 12.3 Å.", "In the compound the chemical potential of Hg is at most its element's, and wherever it is lower, the vacancy costs less by as much.", "This functional tends to spread holes that may really be localised, with a distortion and a deep level, and no starting structure was made to localise a single one.", "Only the neutral defect was calculated, though in a crystal with a gap a charged one may cost less.", "The values leave out spin–orbit coupling.", "The remaining notes are on the crystal's structure and ground state.", "The gap in r²SCAN+rVV10 is typically 20 to 30% too narrow, by our tests.", "With spin–orbit coupling a gap in r²SCAN+rVV10 is usually too narrow, so it needn't be nearer the real one than the gap without."], "caution": "Some of these results are doubtful; see the notes after them.", "values": {"formation_energy_with_its_atom_put_in_its_element_eV": 1.61, "the_same_with_no_atom_moved_eV": 2.11, "element_as": "solid Hg (space group R-3m)", "change_of_net_moment_muB": 0.0}, "structure": {"cell": {"a": 6.127, "c": 11.804}, "sites": [["Hg", "4a", 0, 0, 0], ["Be", "4b", 0, 0, 0.5], ["Te", "8d", 0.3021, 0.25, 0.125]], "relaxed_in": "r²SCAN+rVV10", "starting_structure": "a calculated one from the Alexandria database"}, "ground_state": {"method": "r²SCAN+rVV10", "program": "dft", "energy_above_hull_meV_per_atom": 13, "magnetic_order": "none"}, "notes_on_the_results": {"notes": ["Relaxing moves the nearest atoms: 4 Te by 0.25 Å inwards.", "The crystal's gap in r²SCAN+rVV10 is 1.45 eV, and the vacancy leaves 2.0 holes in the valence band or near it. Electrons or holes crowd the band of so small a cell, and an estimate of that, 0.20 eV, has been taken off the energy. Even so, the vacancy's energy can lie 0.5 eV from a lone one's.", "A learned potential (PET-OMat) gave DFT its first guess, and found no other low minimum by pushing the atoms around this vacancy. Two further starting structures for DFT had a new bond between two of the vacancy's anions. Those gave no clearly lower form. Also relaxed: the same site from a starting structure with bonded anions, 0.47 eV higher (its largest move is Te's 1.15 Å and its shortest new contact is Te–Te at 2.89 Å); the same site from a starting structure with bonded anions, 1.00 eV higher (its largest move is Te's 0.96 Å and its shortest new contact is Te–Te at 2.88 Å). A hybrid might put the form with bonded anions lowest, since a functional without exact exchange favours holes that are spread out. HSE with 34.5% exact exchange and spin–orbit coupling puts the Te–Te pair of CdTe's Cd vacancy 0.52 eV under the tetrahedral form (Kavanagh et al., arXiv:2103.00984)."]}, "run_times": {"this_property": ["The learned potential PET-OMat, relaxations of a supercell with a vacancy (63 atoms, 1 defect position): 39 s on 16 vCPUs (AMD EPYC).", "r²SCAN+rVV10 relaxation in a fixed cell, 2 runs (9 k-points, 5 steps): 34 s (63 atoms) and 49 s (64 atoms) on 16 vCPUs (AMD EPYC).", "r²SCAN+rVV10 relaxation in a fixed cell, 2 runs (63 atoms, 9 k-points): 7 s (7 steps) and 7 s (9 steps) on one H100 GPU.", "r²SCAN+rVV10 single point, 3 runs (63 atoms): from 29 s (16 k-points) to 51 s (9 k-points, spin-polarised) on 16 vCPUs (AMD EPYC), summing to 2.0 min.", "r²SCAN+rVV10 single point, 3 runs (63 atoms, 9 k-points, spin-polarised): 6 s each on one H100 GPU, summing to 17 s.", "r²SCAN+rVV10 single point (63 atoms, 9 k-points, spin-polarised): 3.5 min on 4 vCPUs (AMD EPYC 9R45).", "r²SCAN+rVV10 single point, 3 runs: from 6 s (8 atoms, 128 k-points) to 3.3 min (63 atoms, 9 k-points) on 4 vCPUs (Intel Xeon), summing to 3.5 min.", "Together these used 93 vCPU-minutes and 31 s of an H100.", "Its runs, timed or not, include those on the perfect crystal, but not any shared ones behind its element's energy."]}}